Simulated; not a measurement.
{"formula": "Ti6NbPt5", "space_group": "P2/m", "property": "magnetic ground state among collinear orders", "method": {"name": "r²SCAN", "program": "dft", "known_error": "On metals with no moment on V to Ni or in an f shell in our tests, it told rightly whether a magnet has a net moment or is an antiferromagnet in 4 of 7, gave moments to 7 of 18 that have no magnetic order, and made weak magnets' moments several times too large. Its competing phases and elements may have used any of our builds. Put on one zero, their energies agreed within 0.13 meV per atom in nine of ten, but about one magnetic run in fifty ended in another state."}, "notes": ["The moments are spins alone, and a site's is that within a sphere whose radius is about 0.4 of its atom's shortest bond.", "A label such as Ti2 counts that element's sites, in the structure's order.", "The values with spin–orbit coupling rest on a further run, with no atom moved and the spins started along c. All the others leave it out.", "r²SCAN can give a metal moments that are too large, or that the real one lacks, and can choose the wrong order."], "caution": "Some of these results are doubtful; see the notes after them.", "values": {"magnetic_order": "antiferromagnetic", "kind_of_order_is_decided_in_this_method": true, "net_moment_μB_per_formula_unit": 0.0, "site_moments_μB": {"Ti2": [0.42, -0.42], "Nb": [0.15, -0.15]}, "with_spin_orbit": {"sizes_of_spin_moments_μB": {"Ti": {"from": 0.0, "to": 0.42}, "Nb": 0.15}}, "without_it_on_the_same_k_points": {"sizes_of_spin_moments_μB": {"Ti": {"from": 0.0, "to": 0.43}, "Nb": 0.15}}, "list_of_orders": [{"order": "the ground state's order (spins opposed in none of the Ti2–Ti2 pairs at 3.06 Å, none at 3.15 Å and all at 3.56 Å)", "energy_meV_per_magnetic_atom": -9.8}, {"order": "spins opposed in none of the Ti2–Ti2 pairs at 3.06 Å, all at 3.15 Å and all at 3.56 Å", "energy_meV_per_magnetic_atom": -7.1}, {"order": "spins opposed in all of the Nb–Ti2 pairs at 2.76 Å, none of the Ti2–Ti2 pairs at 3.06 Å, all at 3.15 Å and none at 3.56 Å", "energy_meV_per_magnetic_atom": -3.3}, {"order": "parallel spins", "energy_meV_per_magnetic_atom": 0}]}, "structure": {"cell": {"a": 4.565, "b": 6.21, "c": 6.886, "beta": 103.65}, "sites": [["Ti", "2i", 0, 0.2497, 0], ["Ti", "4o", 0.3697, 0.2462, 0.6561], ["Nb", "1d", 0.5, 0, 0], ["Pt", "1e", 0.5, 0.5, 0], ["Pt", "2m", 0.1118, 0, 0.3209], ["Pt", "2n", 0.1035, 0.5, 0.3167]], "relaxed_in": "r²SCAN", "starting_structure": "a calculated one from the Alexandria database"}, "ground_state": {"method": "r²SCAN", "program": "dft", "energy_above_hull_meV_per_atom": 59}, "notes_on_the_results": {"notes": ["By their coarse meshes of k-points, the list's energies can be several meV off.", "Spins are parallel out to 3.15 Å, and opposed in all of the Ti2–Ti2 pairs at 3.55 Å and in none at 4.07 Å. The spins form (100) layers 1.2 to 3.3 Å apart, two up and two down.", "This is the lowest state found from 23 collinear starts. The list's distances and energies, per magnetic atom, are from rougher runs with fewer k-points, on the structure relaxed from parallel spins. With the two compared states relaxed and with the full k-points, this state lies 9.4 meV per magnetic atom below parallel spins. The list leaves out further states, from −2.2 up. The atoms that count as magnetic here are 2/3 of the Ti."]}}